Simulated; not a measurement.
{"formula": "CaGeIrO6", "space_group": "P-31c", "property": "effective masses", "method": {"name": "r²SCAN without spin–orbit coupling or phonons, as the bare bands' conductivity masses, averaged over each edge's carriers at 300 K", "program": "The DFT code and BoltzTraP2 26.3.1", "known_error": "We have no test on magnets, whose masses depend strongly on the functional."}, "notes": ["A carrier's mass is the harmonic mean over directions.", "The distance to the next band is the least at one k-point, among the states within 0.1 eV of the edge.", "The masses are averaged over magnetic domains.", "Spin–orbit coupling on its heavy atoms can change the masses markedly.", "The moments are held in their order, which a real crystal may have lost at 300 K. Another order, even of nearly the same energy, can halve or double a heavy mass.", "The remaining notes are on the crystal's structure and ground state.", "The magnetic orders were compared without spin–orbit coupling, which is strong on Ir, and can change which is lowest.", "r²SCAN can choose the wrong magnetic order, or give one to a crystal that really has none."], "caution": "Some of these results are doubtful; see the notes after them.", "structure": {"cell": {"a": 5.053, "c": 10.042}, "sites": [["Ca", "2b", 0, 0, 0], ["Ge", "2c", "1/3", "2/3", 0.25], ["Ir", "2d", "2/3", "1/3", 0.25], ["O", "12i", 0.0046, 0.3711, 0.1462]], "relaxed_in": "r²SCAN", "starting_structure": "a calculated one from the Alexandria database"}, "values": {"electron_mass_mₑ": 2.0, "electron_masses_by_direction_mₑ": {"in the ab plane": 1.5, "along c": 6.8}, "electron_density_of_states_mass_mₑ": 2.4, "effective_density_of_conduction_states_at_300_K_per_cm3": 9.2e+19, "distance_to_the_next_conduction_band_of_its_spin_eV": 0.0, "hole_mass_mₑ": 2.9, "hole_masses_by_direction_mₑ": {"in the ab plane": 2.7, "along c": 3.5}, "hole_density_of_states_mass_mₑ": 4.1, "effective_density_of_valence_states_at_300_K_per_cm3": 2.1e+20, "distance_to_the_next_valence_band_of_its_spin_eV": 0.0}, "ground_state": {"method": "r²SCAN", "program": "dft", "energy_above_hull_meV_per_atom": 12, "magnetic_order": "antiferromagnetic", "kind_of_order_is_decided_in_this_method": false}, "notes_on_the_results": {"notes": ["The gap of these bands, 0.53 eV, is well under HSE06's, 1.72, but HSE06 can overstate the gaps of such compounds, so either may be the nearer.", "The real crystal may be a metal, without these band edges.", "The magnetic cell is twice as large as the crystal's primitive cell. That folds the bands, so the next band can be the same one, brought from another wavevector.", "The remaining notes are on the crystal's structure and ground state.", "The magnetic order is undecided, since the states that were compared may fill their orbitals differently.", "Without a U, the gap in r²SCAN of a compound with moments on an open d shell can be several times too narrow."]}, "run_times": {"this_property": ["r²SCAN single point with band energies, 5 runs (36 atoms, 90 k-points, spin-polarised): from 34 s (bands at 38 k-points) to 2.1 min (bands at 320 k-points) on 16 vCPUs (AMD EPYC), summing to 8.0 min.", "BoltzTraP2, band interpolation and Boltzmann transport (36 atoms, 20 bands, 510 irreducible k-points): 7 s on 4 vCPUs (AMD EPYC).", "Together these used 2.1 vCPU-hours."]}}